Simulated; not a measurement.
{"formula": "Sm2Mo4O15", "space_group": "P-1", "property": "refractive index and optical absorption", "method": {"name": "r²SCAN by independent particles, moved to HSE06's gap, without excitons, local fields, phonons or spin–orbit coupling", "program": "our DFT code", "known_error": "We have no test with 4f electrons held in the core, and in our tests on 54 other crystals with direct gaps over 1.2 eV, it missed the refractive index measured below the gap by 3% on average."}, "notes": ["The 4f electrons of Sm are held in the core, so every transition from or to them is missing, and the real crystal can absorb light below these onsets.", "The onsets share the error of HSE06's gap. In our tests on 25 oxides of early transition metals to which it gave 2 to 4 eV, HSE06 missed the measured gap, mostly an edge of absorption, by 0.4 eV on average, and was usually too wide.", "Coordinates of k are in the reciprocal axes of the conventional cell.", "The remaining notes are on the crystal's structure and ground state.", "Sm is calculated as trivalent, with its 4f electrons held in the core, so their moment and levels are left out. Its PAW file is pslibrary's, regenerated with an added f projector that was set by agreement with VASP.", "Sm's empty 4f level may really lie below the conduction band, and narrow the gap.", "The gap in r²SCAN is usually too narrow, unless a real 4f level lies inside it."], "values": {"refractive_index_at_long_wavelengths": 2.03, "electronic_permittivity": 4.14, "refractive_index_at_589_nm": 2.09, "refractive_index_at_589_nm_by_polarisation": {"at 58° from b": 2.06, "at 25° from c": 2.1, "at 26° from a": 2.12}, "birefringence_at_long_wavelengths": 0.056, "birefringence_at_589_nm": 0.063, "abbe_number": 24, "onset_of_direct_absorption_at_1_per_μm_eV": 3.89, "onset_above_band_gap_eV": 0.04, "onset_of_direct_absorption_at_10_per_μm_eV": 4.83, "direct_absorption_at_589_nm_per_μm": 0, "efficiency_of_an_ideal_solar_cell_0.5_μm_thick_by_direct_absorption_percent": 0.1}, "structure": {"cell": {"a": 9.405, "b": 10.972, "c": 11.519, "alpha": 104.34, "beta": 109.47, "gamma": 108.92}, "sites": [["Sm", "2i", 0.2152, 0.5566, 0.5902], ["Sm", "2i", 0.2346, 0.7228, 0.1749], ["Sm", "2i", 0.3351, 0.1593, 0.7985], ["Mo", "2i", 0.0662, 0.3682, 0.2031], ["Mo", "2i", 0.0853, 0.8109, 0.447], ["Mo", "2i", 0.0895, 0.0328, 0.1818], ["Mo", "2i", 0.267, 0.4818, 0.9202], ["Mo", "2i", 0.4156, 0.2766, 0.5188], ["Mo", "2i", 0.4739, 0.0655, 0.1327], ["O", "1a", 0, 0, 0], ["O", "2i", 0.0296, 0.4339, 0.3419], ["O", "2i", 0.0343, 0.6596, 0.4878], ["O", "2i", 0.055, 0.4215, 0.8888], ["O", "2i", 0.0923, 0.0035, 0.8005], ["O", "2i", 0.1029, 0.1999, 0.6667], ["O", "2i", 0.1095, 0.8799, 0.1673], ["O", "2i", 0.119, 0.7126, 0.948], ["O", "2i", 0.1477, 0.245, 0.225], ["O", "2i", 0.1876, 0.9643, 0.5929], ["O", "2i", 0.2187, 0.509, 0.1998], ["O", "2i", 0.2259, 0.8078, 0.378], ["O", "2i", 0.2468, 0.1187, 0.3804], ["O", "2i", 0.2893, 0.5154, 0.784], ["O", "2i", 0.326, 0.1115, 0.1662], ["O", "2i", 0.3344, 0.3547, 0.9466], ["O", "2i", 0.3349, 0.7872, 0.7547], ["O", "2i", 0.3415, 0.4023, 0.548], ["O", "2i", 0.3844, 0.6437, 0.066], ["O", "2i", 0.4111, 0.0565, 0.9596], ["O", "2i", 0.4167, 0.6645, 0.5205], ["O", "2i", 0.452, 0.9261, 0.1944], ["O", "2i", 0.4744, 0.234, 0.6612]], "relaxed_in": "r²SCAN", "starting_structure": "a measured one from the Crystallography Open Database"}, "ground_state": {"method": "r²SCAN", "program": "our DFT code", "energy_above_hull_meV_per_atom": 0, "magnetic_order_without_4f_moments": "none"}, "notes_on_the_results": {"notes": ["Every transition is moved up by 1.01 eV, which makes the least direct gap 3.88 eV, as in HSE06. The band gap in HSE06 is 3.86 eV, and without phonons nothing is absorbed between the two.", "The transition across r²SCAN's least direct gap, at the zone-boundary point k = (0.5, −0.5, 0), is weak: its Kane energy 2|p|²/m is 0.07 eV, as a mean over polarisations. That is summed over the 2 transitions within about 0.03 eV of the lowest. The first transition at that point whose mean Kane energy is 1 eV or more lies 1.38 eV higher.", "Some polarisation reaches 1 per μm at 3.88 eV, and at 4.21 eV all of them do, a spread of 0.33 eV. The first polarisation lies at 27° from b and the last at 49° from a, 80° apart. In between, the strongest absorption falls back to 1.4 per μm, at 3.98 eV.", "Up to 11 eV, the mean ε₂, smoothed by 0.1 eV, has peaks of 6.8 at 6.1 eV and 4.7 at 9.8 eV."]}, "run_times": {"this_property": ["Our DFT code, HSE06 single point with band energies (63 atoms, 4 k-points, bands at 6 k-points): 10 min on 32 vCPUs (AMD EPYC).", "Our DFT code, r²SCAN single point with independent-particle optics (63 atoms, 3×3×3 k-mesh, 542 bands, k·p interpolation between the k-points): 2.6 min on 16 vCPUs (AMD EPYC).", "Our DFT code, r²SCAN single point with independent-particle optics (63 atoms, 3×3×3 k-mesh, 1 k-point for the optics, 191 empty bands): 85 s on 16 vCPUs (AMD EPYC).", "Together these used 6.6 vCPU-hours."]}}